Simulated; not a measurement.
{"material": "amorphous SiO₂/largely crystalline HfO₂ with an oxide layer of 50% Ta and 50% Y", "family": "dipole layers between amorphous silica and largely crystalline hafnia", "design": {"dopant": "Y", "codopant": "Ta", "share": 50}, "added_cations_1e14_per_cm2": {"Ta": 3.63, "Y": 3.63}, "method": "Learned potentials made this structure. NEP89 quenched the two films, and PET-MAD relaxed them, and then, with every mass set to 25 u, melted the middle of the stack at 5000 K, held it at 3200 K for 4.5 ps, cooled it to 1400 K in 9 ps and then to 100 K, and relaxed it. r²SCAN at 500 eV (PAW, Γ point, dipole correction) then relaxed it for up to 12 steps, towards 0.12 eV/Å. Atoms tagged 0 stayed where the potentials put them, and those tagged 2 moved as one body. The undoped stacks' and crystalline oxides' values were calculated beforehand in the DFT code, with the same PAW files. A threshold shift is the vacuum step of a blank, which is the same stack with a layer of HfO₂, less this stack's.", "check_against_measurements": "This method missed its check: for six elements, differences between mean shifts were 0.32 V off, where 0.25 was allowed and predicting no change gives 0.44. That supports a large change's direction, and not its size. The other quantities are unchecked. Measured with Y alone, in other stacks: −0.14 V for 0.1 nm of its oxide, and −0.22 V for 0.7 nm (Zheng et al., IEEE Transactions on Electron Devices, 2022).", "limits": "There is no silicon channel, gate metal or fixed charge, and the layer was put at the interface by hand. The potentials have no explicit long-range electrostatics. PET-MAD's energies favour large dipoles more than r²SCAN's do, so it probably exaggerates differences between layers. The slab's free faces can set its gap. The melt's height is fixed by an assumed volume for each oxide, which the added thickness mostly repeats.", "note": "This is one small glass. Its step scatters from glass to glass by 0.6 to 1.2 V, depending on the layer, so only the mean of many is a prediction. A state's shares are as the DFT code divides it among the atoms, and another division would give other shares.", "zero_of_the_shifts": "The blank only adds HfO₂ to HfO₂, which should shift nothing, yet its vacuum step lies 0.26 ± 0.05 V from that of the stack with no layer, for an unknown cause. So the zero of these shifts is unsure by about that much, and those from the blank were mostly more negative than the measured ones. This layer's mean shift is negative from the blank and positive from the stack with no layer, so the calculation doesn't show which way it moves a threshold.", "threshold_shift_of_all_cells_V": {"mean": -0.255, "standard_error": 0.076, "cells": 125, "mean_from_the_stack_with_no_layer": 0.014}, "r2SCAN": {"vacuum_step_hafnia_less_silica_eV": 0.728, "slab_gap_eV": 2.875, "highest_filled_state_shares": {"O": 0.96, "Si": 0.0, "Hf": 0.04, "Y": 0.0, "Ta": 0.0}, "lowest_empty_state_shares": {"O": 0.37, "Si": 0.01, "Hf": 0.07, "Y": 0.03, "Ta": 0.53}, "threshold_shift_V": -2.111, "largest_force_left_eV_per_angstrom": 0.105, "dopants": {"Ta": {"effective_coordination_number": 5.4, "oxygen_bond_angstrom": 1.963, "share_of_its_oxygens_on_Si": 0.3, "share_of_its_oxygens_on_Hf": 0.55}, "Y": {"effective_coordination_number": 4.78, "oxygen_bond_angstrom": 2.24, "share_of_its_oxygens_on_Si": 0.25, "share_of_its_oxygens_on_Hf": 0.5}}, "Si_O_Si_bridges": 42, "oxygens_on_one_Si": 11, "O_O_bonds": 0}, "structure_from_the_learned_potentials": {"cell_angstrom": [10.5, 10.5, 30.0], "elements": "O O O O O O O O Si O Si O O O Si O Si O O Si O Si O O Si Si Si O O O Si O O O Si O Si O O O Si O O O O O O O O Si Si Si Si O Si O O O O Si O O Si O Si O Si O O O Si Si Hf O O Hf Hf O O O O Hf O O O O O Hf O Hf O O O O Hf O O Hf O Hf O Hf O O O O O O Hf O O O O Hf Hf Hf O Hf O O Hf O O O Hf O Hf O O O Hf Hf O O Hf O Hf O O O Hf O Hf O O O O Y Y O O O Y Ta O O Y O O Ta Ta O O O Ta O O O", "tags": "001010101101101100101000000111100101010101101000101000101111001110101011212122221212212111121121211212122211222212112122112122122122112111121211111111111111111111111111", "positions_angstrom": [[5.346, 7.885, 5.714], [6.791, 5.822, 6.115], [8.418, 9.856, 10.31], [0.037, 2.566, 6.93], [5.965, 9.394, 16.005], [3.437, 4.273, 8.349], [7.052, 7.474, 14.141], [1.665, 0.792, 5.962], [4.358, 9.32, 11.662], [7.17, 4.818, 10.049], [1.586, 2.216, 6.724], [8.049, 7.796, 11.916], [9.564, 7.455, 10.065], [2.336, 8.826, 7.46], [7.908, 0.79, 9.736], [1.765, 3.533, 10.139], [7.77, 0.373, 6.563], [4.191, 5.452, 6.09], [6.218, 5.766, 12.278], [1.474, 7.513, 7.937], [5.525, 3.272, 11.85], [8.383, 5.905, 6.384], [7.542, 0.557, 8.158], [5.347, 9.317, 7.91], [9.937, 8.491, 6.174], [5.214, 8.133, 9.025], [2.143, 9.734, 6.099], [0.866, 5.776, 11.46], [4.266, 1.132, 15.561], [4.2, 8.678, 10.147], [9.06, 2.435, 11.996], [5.153, 6.782, 8.11], [8.458, 3.424, 8.249], [8.878, 1.425, 13.211], [2.932, 2.97, 9.164], [4.659, 0.437, 11.757], [5.375, 6.476, 6.513], [5.192, 0.653, 17.753], [8.534, 5.994, 8.009], [3.044, 8.998, 12.511], [9.028, 3.075, 6.751], [6.469, 2.758, 16.032], [9.82, 4.56, 9.995], [8.937, 9.77, 6.264], [4.276, 8.056, 14.565], [9.098, 7.178, 5.637], [3.725, 9.862, 5.658], [1.899, 6.135, 7.157], [9.009, 1.79, 10.488], [8.52, 4.809, 9.12], [4.664, 10.294, 16.43], [2.922, 4.879, 6.918], [5.168, 9.394, 6.282], [10.449, 7.977, 7.628], [8.18, 8.253, 10.368], [0.84, 8.941, 5.395], [6.754, 7.942, 9.662], [1.05, 0.96, 13.31], [6.552, 1.391, 10.359], [1.308, 2.514, 13.414], [6.382, 10.398, 5.849], [2.355, 1.893, 8.11], [0.522, 7.274, 10.838], [4.087, 2.247, 9.97], [6.753, 4.395, 11.556], [8.192, 1.866, 6.055], [5.17, 1.804, 11.044], [2.261, 3.598, 6.126], [1.568, 7.37, 9.561], [8.988, 4.465, 5.9], [0.605, 4.304, 10.908], [6.679, 7.351, 12.619], [3.921, 2.418, 24.18], [4.813, 7.213, 17.274], [2.632, 4.171, 24.55], [5.535, 7.538, 19.278], [1.256, 4.17, 23.08], [0.134, 9.42, 22.783], [7.913, 5.913, 22.589], [7.908, 9.415, 22.589], [0.976, 2.252, 18.593], [3.918, 9.418, 24.181], [2.788, 6.064, 13.346], [5.387, 5.919, 22.782], [5.072, 7.668, 24.601], [1.345, 4.254, 20.813], [2.66, 9.418, 22.597], [3.351, 5.675, 17.357], [0.596, 8.22, 12.14], [0.627, 3.299, 16.774], [8.212, 0.431, 17.396], [7.878, 7.667, 24.541], [4.25, 8.94, 19.833], [1.49, 9.825, 18.616], [1.255, 7.671, 23.082], [9.744, 6.622, 19.616], [2.627, 0.668, 24.552], [2.447, 9.331, 20.418], [1.484, 7.658, 20.904], [3.924, 5.918, 24.178], [6.607, 0.846, 20.883], [6.507, 4.17, 23.075], [4.017, 3.546, 20.878], [10.318, 7.671, 24.605], [5.074, 4.169, 24.602], [2.63, 7.671, 24.553], [5.148, 4.454, 17.475], [7.488, 7.05, 16.546], [9.166, 9.418, 24.173], [2.664, 5.922, 22.596], [0.136, 2.42, 22.784], [5.382, 9.42, 22.785], [2.365, 6.927, 15.919], [9.168, 2.419, 24.173], [5.257, 4.129, 19.571], [10.389, 0.58, 18.291], [5.07, 0.67, 24.604], [2.401, 2.628, 20.301], [7.876, 0.671, 24.538], [10.317, 0.669, 24.602], [8.198, 8.983, 16.696], [6.657, 7.381, 20.902], [7.879, 4.172, 24.55], [6.752, 2.649, 18.891], [6.5, 0.67, 23.072], [7.91, 2.427, 22.59], [6.837, 0.408, 19.007], [0.139, 5.921, 22.789], [10.321, 4.168, 24.604], [3.766, 2.681, 18.558], [1.253, 0.67, 23.08], [9.168, 5.917, 24.176], [10.18, 8.93, 17.203], [8.986, 0.983, 19.688], [6.502, 7.67, 23.072], [6.845, 5.721, 18.918], [1.053, 5.995, 19.766], [9.208, 3.701, 16.623], [8.06, 3.71, 12.216], [2.662, 2.416, 22.598], [8.122, 5.867, 20.494], [5.384, 2.42, 22.784], [8.071, 2.587, 20.548], [6.719, 4.204, 21.007], [5.453, 5.523, 15.155], [1.154, 8.802, 14.909], [0.829, 3.287, 14.745], [4.005, 4.384, 13.814], [8.454, 1.639, 15.538], [0.111, 3.189, 12.108], [4.079, 5.871, 19.314], [6.945, 8.934, 18.547], [10.225, 9.834, 13.458], [2.554, 7.783, 13.937], [2.016, 7.275, 18.319], [5.59, 8.455, 12.229], [7.297, 4.763, 16.967], [8.668, 9.893, 15.003], [0.002, 1.339, 16.437], [1.622, 8.54, 16.952], [5.753, 7.318, 15.57], [1.535, 4.833, 17.93], [2.692, 3.046, 12.848], [1.802, 0.724, 20.873], [4.688, 2.583, 16.848], [9.156, 4.134, 20.168], [3.361, 3.729, 15.938], [3.257, 9.507, 16.687]]}, "structure_after_r2SCAN": {"cell_angstrom": [10.5, 10.5, 30.0], "elements": "O O O O O O O O Si O Si O O O Si O Si O O Si O Si O O Si Si Si O O O Si O O O Si O Si O O O Si O O O O O O O O Si Si Si Si O Si O O O O Si O O Si O Si O Si O O O Si Si Hf O O Hf Hf O O O O Hf O O O O O Hf O Hf O O O O Hf O O Hf O Hf O Hf O O O O O O Hf O O O O Hf Hf Hf O Hf O O Hf O O O Hf O Hf O O O Hf Hf O O Hf O Hf O O O Hf O Hf O O O O Y Y O O O Y Ta O O Y O O Ta Ta O O O Ta O O O", "tags": "001010101101101100101000000111100101010101101000101000101111001110101011212122221212212111121121211212122211222212112122112122122122112111121211111111111111111111111111", "positions_angstrom": [[5.346, 7.885, 5.714], [6.791, 5.822, 6.115], [8.495, 9.785, 10.245], [0.037, 2.566, 6.93], [5.994, 9.133, 16.017], [3.437, 4.273, 8.349], [7.066, 7.318, 14.14], [1.665, 0.792, 5.962], [4.31, 9.235, 11.696], [7.185, 4.774, 10.058], [1.586, 2.216, 6.724], [8.021, 7.754, 11.903], [9.506, 7.315, 10.025], [2.336, 8.826, 7.46], [7.875, 0.706, 9.757], [1.772, 3.498, 10.157], [7.77, 0.373, 6.563], [4.191, 5.452, 6.09], [6.185, 5.73, 12.231], [1.474, 7.513, 7.937], [5.572, 3.156, 11.808], [8.383, 5.905, 6.384], [7.542, 0.557, 8.158], [5.347, 9.317, 7.91], [9.937, 8.491, 6.174], [5.214, 8.133, 9.025], [2.143, 9.734, 6.099], [0.842, 5.727, 11.448], [4.323, 0.914, 15.612], [4.191, 8.627, 10.156], [9.021, 2.394, 12.052], [5.153, 6.782, 8.11], [8.458, 3.424, 8.249], [8.866, 1.385, 13.266], [2.932, 2.97, 9.164], [4.495, 0.378, 11.772], [5.375, 6.476, 6.513], [5.256, 0.392, 17.782], [8.534, 5.994, 8.009], [3.038, 8.773, 12.551], [9.028, 3.075, 6.751], [6.565, 2.504, 16.122], [9.834, 4.506, 9.964], [8.937, 9.77, 6.264], [4.378, 7.746, 14.537], [9.098, 7.178, 5.637], [3.725, 9.862, 5.658], [1.899, 6.135, 7.157], [8.883, 1.769, 10.539], [8.52, 4.809, 9.12], [4.716, 10.053, 16.453], [2.922, 4.879, 6.918], [5.168, 9.394, 6.282], [10.449, 7.977, 7.628], [8.179, 8.196, 10.359], [0.84, 8.941, 5.395], [6.75, 7.945, 9.639], [1.038, 0.811, 13.197], [6.449, 1.104, 10.376], [1.33, 2.346, 13.366], [6.382, 10.398, 5.849], [2.355, 1.893, 8.11], [0.473, 7.205, 10.799], [4.116, 2.234, 9.922], [6.743, 4.345, 11.566], [8.192, 1.866, 6.055], [5.119, 1.7, 11.041], [2.261, 3.598, 6.126], [1.545, 7.334, 9.547], [8.988, 4.465, 5.9], [0.587, 4.245, 10.916], [6.657, 7.299, 12.622], [3.988, 2.134, 24.229], [4.872, 6.95, 17.3], [2.699, 3.887, 24.599], [5.61, 7.29, 19.322], [1.322, 3.886, 23.13], [0.2, 9.136, 22.833], [7.98, 5.629, 22.639], [7.974, 9.131, 22.638], [1.047, 1.982, 18.638], [3.984, 9.134, 24.23], [2.702, 5.831, 13.378], [5.453, 5.635, 22.832], [5.138, 7.384, 24.65], [1.4, 3.967, 20.858], [2.726, 9.134, 22.647], [3.404, 5.418, 17.431], [0.483, 8.207, 12.03], [0.75, 3.029, 16.814], [8.297, 0.171, 17.423], [7.944, 7.383, 24.591], [4.313, 8.683, 19.869], [1.556, 9.548, 18.641], [1.321, 7.387, 23.131], [9.816, 6.361, 19.707], [2.693, 0.384, 24.601], [2.517, 9.068, 20.488], [1.56, 7.394, 20.942], [3.99, 5.634, 24.227], [6.668, 0.57, 20.914], [6.573, 3.886, 23.124], [4.071, 3.325, 20.958], [10.385, 7.387, 24.654], [5.14, 3.885, 24.652], [2.696, 7.387, 24.603], [5.206, 4.184, 17.527], [7.564, 6.781, 16.54], [9.233, 9.134, 24.222], [2.73, 5.638, 22.646], [0.202, 2.136, 22.833], [5.449, 9.136, 22.834], [2.442, 6.681, 15.958], [9.235, 2.135, 24.223], [5.311, 3.875, 19.646], [10.468, 0.331, 18.336], [5.136, 0.385, 24.654], [2.478, 2.361, 20.389], [7.943, 0.387, 24.587], [10.383, 0.385, 24.651], [8.253, 8.751, 16.705], [6.712, 7.103, 20.939], [7.946, 3.887, 24.6], [6.79, 2.383, 18.921], [6.566, 0.386, 23.122], [7.976, 2.143, 22.639], [6.924, 0.146, 19.048], [0.205, 5.637, 22.838], [10.387, 3.884, 24.653], [3.844, 2.399, 18.65], [1.319, 0.386, 23.129], [9.234, 5.633, 24.225], [10.232, 8.643, 17.208], [9.039, 0.727, 19.71], [6.569, 7.386, 23.121], [6.914, 5.461, 18.96], [1.124, 5.73, 19.841], [9.324, 3.447, 16.668], [8.063, 3.706, 12.261], [2.728, 2.132, 22.647], [8.186, 5.591, 20.556], [5.45, 2.136, 22.834], [8.122, 2.318, 20.608], [6.786, 3.928, 21.051], [5.503, 5.25, 15.169], [1.208, 8.556, 14.931], [0.908, 3.065, 14.739], [3.883, 4.171, 13.99], [8.53, 1.428, 15.588], [0.099, 3.116, 12.104], [4.143, 5.622, 19.361], [7.004, 8.671, 18.552], [10.286, 9.657, 13.502], [2.635, 7.542, 14.018], [2.06, 7.002, 18.353], [5.613, 8.461, 12.242], [7.395, 4.483, 17.047], [8.713, 9.691, 15.02], [0.103, 1.082, 16.468], [1.674, 8.288, 17.007], [5.833, 7.031, 15.619], [1.592, 4.57, 17.995], [2.723, 2.862, 12.8], [1.845, 0.444, 20.912], [4.787, 2.313, 16.958], [9.204, 3.852, 20.195], [3.357, 3.475, 16.071], [3.316, 9.255, 16.688]]}, "run_times": ["melt and quench of 2 cells with the learned potential PET-MAD, 64 runs (168 atoms): 2,266 to 6,217 s each on 4 vCPUs (AMD EPYC, Intel Xeon).", "r²SCAN relaxation, 128 runs (168 atoms): 132 to 744 s each on 16 vCPUs (AMD EPYC, Intel Xeon).", "HSE06 single point, 4 runs (168 atoms): 416 to 631 s each on 16 vCPUs (AMD EPYC)."]}